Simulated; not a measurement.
{"step": "Al(CH3)2* + CoCl2* → Al(CH3)2Cl* + CoCl*", "face": "CoAl(110)", "about": "Part of a network of reactions for the thermal atomic layer deposition of CoAl on itself. The slab was cut from the crystal at rev-vdW-DF2's lattice (a = 2.839 Å), and is 6.2 Å thick, with its lowest 50% of atoms held and Al and Co outermost. It's the face that NiAl and RhAl have lowest in rev-vdW-DF2, and its surface energy is 5% above that of CoAl's own lowest, (210), at the middle of the film's range of chemical potentials. In rev-vdW-DF2's tests of this slab with Cl, CO and an adatom, a finer k-mesh than the energies' moved an energy of adsorption by up to 0.02 eV (0.8%), a wider cell (where the site was the same) by 0.006 eV (0.3%), and more held layers by 0.04 eV (1.9%), where the percentages are of those energies' mean size. The clean slab has no moment in rev-vdW-DF2, but r²SCAN+rVV10 has a magnetic state that is 41 meV an atom lower, which isn't used.", "method": "Plane-wave PAW DFT in our DFT code. rev-vdW-DF2 made the structures and vibrations, from starts that learned potentials proposed, and r²SCAN+rVV10, optB88-vdW and RPBE are single points on those structures. optB88-vdW is close kin to rev-vdW-DF2, so their agreement shows little, and RPBE has no dispersion, so it binds large fragments too weakly. A star marks what is adsorbed. Each fragment is alone in its cell on a clean face, where a film that grows is crowded and rough. Energies are electronic, with no zero-point energy unless they say so. The slab is Al32Co32, with its lowest 32 atoms held, in a cell of 0.91 nm² by 22.5 Å, with a dipole correction. Its k-mesh is 2×2 shifted for structures and 3×3 shifted for energies, which are extrapolated from a Gaussian smearing of 0.2 eV. Each energy had a search for lower electronic states. rev-vdW-DF2's also tested for a magnet, and the other methods have spin only where it found one. Wavenumbers are with the slab held still, so by the reduced mass the stretch of a bond to one of its atoms is too low, by up to about half where that atom is much the lighter. Reactants and products are each at their lowest found, and apart, from runs that aren't among those timed here. For a metal complex that any cycle doses, a whole silane, H2, O2, O3 and N2O, that is only among the forms in which it lands from the gas. Atoms count as bonded within 1.22 times the sum of their covalent radii plus 0.1 Å, and hollows of different stacking aren't told apart.", "search": "The learned potential PET-MAD began 36 scans and 80 guesses with the bonds half made, and refined the lowest, which it also tried at 24 other places. Another learned potential climbed from 32 copies of the lowest tops. DFT tried 2 of the lowest paths, and a lower one may exist. Moves between sites and conformers are taken to be faster than the step. One calculator jumped between all these structures, which is the likely cause of any warning on its trajectory's energy.", "known_errors": ["Against 15 barriers of small molecules on Ru, Rh, Ir and NiAl, derived from measurements (three are those of functionals that match molecular beams, one of them RPBE), the mean absolute error was 0.41 eV (46% of the mean size) in rev-vdW-DF2, 0.50 (55%) in r²SCAN+rVV10, 0.35 (39%) in optB88-vdW and 0.16 (18%) in RPBE. On average rev-vdW-DF2 put the 7 from the gas 0.56 eV (77%) too low, the 5 splittings on the surface 0.29 eV (31%) too low and the 3 recombinations 0.28 eV (22%) too high. In rev-vdW-DF2, 29 differences between them of over 0.2 eV (0.87 on average) were 58% off, and 86% had the right sign. So rev-vdW-DF2 missed our pass mark (0.2 eV and 25%, with differences under 50% off and 85% right in sign). RPBE met it. Trends between faces are barely tested. No measured case had a halogen, a precursor or a large ligand, or was on Mo or a silicide.", "In all 26 whole reactions that were checked against tabulated enthalpies (of metal halides, carbonyls and RuO₄), all four methods put the way from the gaseous precursor to the film too far uphill, by a mean 1.6 to 1.9 eV a molecule (47% to 57% of the mean size). Their spread doesn't show this error, and how it's shared among the steps is unknown.", "A random 162 steps were searched again on PET-MAD alone, about three times as hard and from another seed. In rev-vdW-DF2 its top was over 0.1 eV lower (about 14% of a typical barrier) in 24, and that much higher in 11. Only 10 of the lower ones were converged saddles that lead to the products, and those were at most 0.5 eV lower.", "As a test of the program alone, VASP made r²SCAN+rVV10 single points on the same structures for 1099 steps of smaller fragments without spin. Its barriers differed from our DFT code's by a mean 0.004 eV (0.6% of their mean size), and by at most 0.03."], "outcome": "The top is a saddle that was converged on DFT's forces, with a negative curvature along its mode. DFT relaxations from its two sides gave the structures before and after it. Those could stop at 0.05 eV/Å, so either may be a shelf and no true minimum.", "top_above_the_reactants_eV": {"optB88-vdW": 0.3, "RPBE": 0.42}, "reaction_energy_eV": {"rev-vdW-DF2": -0.34, "optB88-vdW": -0.4, "RPBE": -0.62, "signs": "agree"}, "rates": {"about": "By transition-state theory, at kT/h over the highest in free energy of the top and the two sides, with no tunnelling, diffusion or count of equivalent paths. Where two fragments meet, a constant is per site, and is to be multiplied by both coverages. The adsorbate's atoms vibrate harmonically on a rigid slab, with imaginary modes and those under 50 cm⁻¹ raised to that, which understates the entropy of what is loosely bound.", "°C": [200, 300, 400], "forward": {"rev-vdW-DF2_zero_point_change_to_the_top_eV": 0.01, "rev-vdW-DF2_prefactor_over_the_top_at_300_°C_per_s": "5.4e+11", "log10_rate_constant_per_s": {"rev-vdW-DF2": [7.7, 8.4, 8.9], "r²SCAN+rVV10": [5.8, 6.8, 7.5], "optB88-vdW": [8.5, 9.1, 9.5], "RPBE": [7.2, 8.0, 8.5], "range": [2.7, 2.3, 2.0], "range_without_RPBE": [2.7, 2.3, 2.0]}}, "backward": {"rev-vdW-DF2_zero_point_change_to_the_top_eV": 0.0, "rev-vdW-DF2_prefactor_over_the_top_at_300_°C_per_s": "6.4e+11", "log10_rate_constant_per_s": {"rev-vdW-DF2": [4.3, 5.6, 6.5], "r²SCAN+rVV10": [4.2, 5.5, 6.5], "optB88-vdW": [4.4, 5.7, 6.6], "RPBE": [0.7, 2.7, 4.0], "range": [3.7, 3.0, 2.6], "range_without_RPBE": [0.2, 0.2, 0.1]}}}, "in_rev-vdW-DF2": {"apart": {"Al(CH3)2*": "Al to 2 Al and 2 Co", "CoCl2*": "Co to 2 Al and 2 Co; Cl to 1 Co (×2)", "Al(CH3)2Cl*": "Al to 2 Al and 2 Co; Cl to 1 Co", "CoCl*": "Co to 2 Al and 2 Co"}, "along_the_path": {"before": {"eV_against_the_top_on_the_structures_mesh": -0.26, "parting_Co10–Cl12_Å": 2.22, "forming_Al1–Cl12_Å": 3.41, "bonded": "Al to 2 Al and 2 Co; Co to 2 Al and 2 Co; Cl to 1 Co; Cl to 2 Co"}, "top": {"eV_against_the_top_on_the_structures_mesh": 0.0, "parting_Co10–Cl12_Å": 3.01, "forming_Al1–Cl12_Å": 2.41, "bonded": "Al to 1 Al and 2 Co; Co to 2 Al and 1 Co; Cl to 1 Co (×2)"}, "after": {"eV_against_the_top_on_the_structures_mesh": 0.0, "parting_Co10–Cl12_Å": 3.29, "forming_Al1–Cl12_Å": 2.38, "bonded": "Al to 1 Al and 1 Co; Co to 2 Al and 1 Co; Cl to 1 Co (×2)"}}, "at_the_top": {"bonds_to_the_slab_Å": {"Al1–Co(s)": [2.52, 2.95], "Al1–Al(s)": [2.84], "Co10–Co(s)": [2.29], "Co10–Al(s)": [2.32, 2.34], "Cl11–Co(s)": [2.37], "Cl12–Co(s)": [2.33]}, "own_bonds_Å": {"Al1–C2": 1.97, "Al1–C6": 2.01, "Co10–Cl11": 2.21, "Al1–Cl12": 2.41}, "bader_charge_e": -0.84, "bader_charges_e": {"Al1": 2.09, "C2": -0.69, "C6": -0.71, "Co10": -0.3, "Cl11": -0.52, "Cl12": -0.69}, "work_function_eV": {"clean": 5.0, "with_it": 5.11}, "d_band_centre_of_the_bonded_atoms_when_clean_eV": -0.72, "moment_of_the_cell_μB": 3.02, "largest_move_of_a_slab_atom_Å": 0.22, "wavenumbers_cm-1": "36 45 53 69 83 117 129 129 136 145 149 152 159 185 190 229 234 297 533 555 614 634 657 684 1153 1168 1375 1380 1392 1399 2897 2924 2966 2986 2998 3023", "structure_Å": "Al1 0.00 0.00 2.18; C2 0.68 -1.37 3.43; H3 0.55 -0.99 4.45; H4 0.12 -2.32 3.34; H5 1.75 -1.59 3.28; C6 -1.43 1.18 2.93; H7 -1.57 2.20 2.52; H8 -2.43 0.70 2.93; H9 -1.12 1.31 3.98; Co10 1.69 4.58 1.54; Cl11 -0.11 5.60 2.31; Cl12 1.75 1.65 2.26; Al(s) -1.16 1.36 -0.03; Co(s) -0.25 -0.92 -0.16; Co(s) 1.38 1.39 -0.03; Al(s) 0.45 3.64 -0.18; Al(s) 2.24 6.16 -0.09; Co(s) 2.99 3.78 -0.16; Co(s) -0.26 5.98 -0.03"}}, "doubts": ["Some of these results are doubtful; see the notes after them."], "notes_on_the_results": {"doubts": ["CoCl2* has a moment, but r²SCAN+rVV10 would make the whole slab a magnet. So that method ran without spin, and its energy includes rev-vdW-DF2's change with spin, of -0.02 eV.", "CoCl* has a moment, but r²SCAN+rVV10 would make the whole slab a magnet. So that method ran without spin, and its energy includes rev-vdW-DF2's change with spin, of -0.49 eV.", "CoCl* had the program's warning on its electronic state: lower energy magnetic state.", "On a rigid slab the saddle has no imaginary mode, so its lowest one is left out of the rates.", "The top has a moment, but r²SCAN+rVV10 would make the whole slab a magnet. So that method ran without spin, and its energy includes rev-vdW-DF2's change with spin, of -0.41 eV."]}, "run_times": ["a search for a fragment's poses with the learned potential PET-MAD (73 atoms): 508 s on 16 vCPUs (AMD EPYC).", "a search for a step's saddles with the learned potential PET-MAD (76 atoms): 3,586 s on 16 vCPUs (AMD EPYC).", "rev-vdW-DF2 search for a saddle and its ends in our DFT code, with the learned potential PET-MAD choosing the steps (76 atoms): 3,900 s on 16 vCPUs (AMD EPYC).", "rev-vdW-DF2 relaxation of a slab in our DFT code (64 atoms): 17 s on 16 vCPUs (AMD EPYC).", "rev-vdW-DF2 single point on a slab in our DFT code, with a search for lower electronic states, 4 runs (64 to 76 atoms): 11 to 420 s each on 16 vCPUs (AMD EPYC).", "r²SCAN+rVV10 single point on a slab in our DFT code, with a search for lower electronic states, 2 runs (64 to 76 atoms): 62 to 137 s each on 16 vCPUs (AMD EPYC).", "optB88-vdW single point on a slab in our DFT code, with a search for lower electronic states, 2 runs (64 to 76 atoms): 23 to 410 s each on 16 vCPUs (AMD EPYC).", "RPBE single point on a slab in our DFT code, with a search for lower electronic states, 2 runs (64 to 76 atoms): 15 to 605 s each on 16 vCPUs (AMD EPYC).", "searches for saddles and their ends with a learned potential, and not DFT (76 atoms): 23 s on one shared H100.", "rev-vdW-DF2 force constants of an adsorbate by finite differences in our DFT code, 2 runs (76 atoms): 813 to 919 s each on 16 vCPUs (AMD EPYC)."]}